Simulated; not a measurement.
{"formula": "TiNbMnRh", "space_group": "P4mm", "property": "electric field gradients and quadrupole couplings", "method": {"name": "r²SCAN", "program": "dft", "known_error": "In our tests on 74 crystals, none a known magnet or with a U, 83 quadrupole couplings lay typically 10% from the measured ones, but small ones can be far off, and in four salts with nearly degenerate d orbitals Fe's Mössbauer splittings were mostly 1.6 to 3 times too large."}, "notes": ["The gradients are for atoms at rest. Vzz is the tensor's principal value of largest size. A coupling is the size of eQVzz/h, for the isotope's tabulated quadrupole moment Q (Stone, IAEA, INDC(NDS)-0833, 2021).", "The gradients are those of the magnetic state, whose order, uneven filling of the orbitals or slight distortion can give a site a gradient or an asymmetry that the structure's symmetry forbids. Where it makes a site's atoms differ, the largest is given. An NQR line leaves out the hyperfine field of that order, which would split it.", "The remaining notes are on the crystal's structure and ground state.", "r²SCAN can give a metal moments that are too large, or that the real one lacks, and can choose the wrong order."], "caution": "Some of these results are doubtful; see the notes after them.", "structure": {"cell": {"a": 2.935, "c": 7.099}, "sites": [["Ti", "1a", 0, 0, 0], ["Nb", "1a", 0, 0, 0.5043], ["Mn", "1b", 0.5, 0.5, 0.2355], ["Rh", "1b", 0.5, 0.5, 0.7765]], "relaxed_in": "r²SCAN", "starting_structure": "a calculated one from the Alexandria database"}, "values": {"sites": {"Ti": {"Vzz_1e21_V_per_m2": 0.97, "asymmetry": 0.0, "isotope": "49Ti", "quadrupole_coupling_size_MHz": 5.82, "highest_NQR_line_MHz": 1.25}, "Nb": {"Vzz_1e21_V_per_m2": -1.4, "asymmetry": 0.0, "Vzz_axis": "along c", "isotope": "93Nb", "quadrupole_coupling_size_MHz": 10.8, "highest_NQR_line_MHz": 1.8}, "Mn": {"Vzz_1e21_V_per_m2": 0.22, "asymmetry": 0.0, "isotope": "55Mn", "quadrupole_coupling_size_MHz": 1.76, "highest_NQR_line_MHz": 0.529}, "Rh": {"Vzz_1e21_V_per_m2": 1.28, "asymmetry": 0.0}}}, "ground_state": {"method": "r²SCAN", "program": "dft", "energy_above_hull_meV_per_atom": 89, "magnetic_order": "antiferromagnetic"}, "notes_on_the_results": {"notes": ["By Löwdin's projections, Nb's d orbitals hold 4.38 electrons, and dxy + dx²−y² − (dxz + dyz)/2 − dz² is +0.06, with z along the axis of Vzz. These counts move charge from anions to cations, so they compare only between sites with like neighbours, and to about 0.03 electron. A positive imbalance makes Vzz more positive, but uneven p orbitals, which aren't counted, often outweigh it.", "At Ti, Mn and Rh, a coarser mesh of k-points may change the gradient by up to a quarter, or by 0.04 × 10²¹ V/m² where it is small."]}, "run_times": {"this_property": ["r²SCAN single point with electric field gradients, 2 runs (8 atoms, spin-polarised): 36 s (1,452 k-points) and 58 s (3,136 k-points) on 16 vCPUs (AMD EPYC).", "r²SCAN single point (8 atoms, 864 k-points, spin-polarised): 1.9 min on 4 vCPUs (Intel Xeon).", "Together these used 33 vCPU-minutes."]}}